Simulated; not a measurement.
{"formula": "YCoIr2Ga4", "space_group": "R-3m", "property": "relaxed structure and formation energy", "method": {"name": "r²SCAN", "program": "dft", "known_error": "On magnetic metals in our tests, it missed measured formation enthalpies by 0.08 eV per atom and volumes by 2% on average. Its competing phases and elements may have used any of our builds. Put on one zero, their energies agreed within 0.13 meV per atom in nine of ten, but about one magnetic run in fifty ended in another state."}, "notes": ["A learned potential took the relaxation's first steps, and DFT finished it. No distortion of lower symmetry was looked for, except any that an order of spins or orbitals brings, so the crystal may be unstable against one.", "The values with spin–orbit coupling rest on a further run, with no atom moved and the spins started along c. All the others leave it out.", "The hull is built from a list of measured and predicted phases of these elements, in the same method. Most of those were relaxed by a learned potential and then loosely by DFT, which in a few left the potential's cell as it was.", "In our tests the cohesive energies of 22 transition metals missed by 0.4 eV per atom on average, and a compound carries its elements' errors in proportion.", "The states at the Fermi level are averaged over about 0.1 eV.", "A label such as Ga1 counts that element's sites, in the structure's order.", "The formation energy is relative to hcp Y (ferromagnetic in r²SCAN, unlike the real metal; the moments lower that metal by about 40 meV per Y atom), ferromagnetic fcc Co (lower in r²SCAN than its usual form), fcc Ir and α-Ga.", "Our list of phases has no other structure of this formula, so none was compared.", "r²SCAN puts the magnetic metals Cr, Fe and Co too low in energy beside many of their compounds, so one that has been made can seem unstable, most of all where that element is among its competing phases. In our tests, the formation energies of CoSb, Co₂P, Zr₂Co, HfCo₂, FeGe, FeSi and Cr₃Si lay about 0.1 to 0.2 eV per atom above measured ones, but those of Pt's alloys with Cr or Fe (CrPt₃, FePt, FePt₃ and Fe₃Pt) lay about as far below.", "r²SCAN can give a metal moments that are too large, or that the real one lacks, and can choose the wrong order."], "caution": "Some of these results are doubtful; see the notes after them.", "structure": {"cell": {"a": 4.178, "c": 25.382}, "sites": [["Y", "3a", 0, 0, 0], ["Co", "3b", 0, 0, 0.5], ["Ir", "6c", 0, 0, 0.2361], ["Ga", "6c", 0, 0, 0.134], ["Ga", "6c", 0, 0, 0.4016]], "relaxed_in": "r²SCAN", "before_relaxation": {"source": "a calculated one from the Alexandria database", "space_group": "R-3m", "cell": {"a": 4.211, "c": 25.393}, "sites": [["Y", "3a", 0, 0, 0], ["Co", "3b", 0, 0, 0.5], ["Ir", "6c", 0, 0, 0.236], ["Ga", "6c", 0, 0, 0.1336], ["Ga", "6c", 0, 0, 0.4006]]}}, "values": {"formation_energy_eV_per_atom": -0.551, "energy_above_hull_meV_per_atom": 101, "cohesive_energy_eV_per_atom": 4.86, "band_gap_eV": 0.0, "states_at_fermi_level_per_eV_per_atom": 0.41, "unenhanced_sommerfeld_coefficient_mJ_per_K2_per_mol_of_atoms": 0.96, "density_g_per_cm3": 10.53, "volume_Å3_per_atom": 15.99, "magnetic_order": "antiferromagnetic", "kind_of_order_is_decided_in_this_method": true, "net_moment_μB_per_formula_unit": 0.0, "formation_energy_with_spin_orbit_eV_per_atom": -0.543, "band_gap_with_spin_orbit_eV": 0.0, "states_at_fermi_level_with_spin_orbit_per_eV_per_atom": 0.41, "dimensions_of_bonding": 3, "is_polar": false, "nearest_neighbours_Å": {"Co–Ga": 2.5, "Ir–Ga": 2.52, "Y–Ga": 2.97}, "neighbours": {"Y": "8 Ga (6 at 2.97 and 2 at 3.40 Å) and 6 Ir at 3.45 Å", "Co": "8 Ga (2 at 2.50 and 6 at 2.55 Å) and 6 Ir at 2.99 Å", "Ir": "7 Ga (3 at 2.52 and 4 at 2.59 Å), 3 Co at 2.99 Å and 3 Y at 3.45 Å", "Ga1": "3 Co at 2.55 Å, 4 Ir at 2.59 Å, 6 Ga at 2.93 Å and 1 Y at 3.40 Å", "Ga2": "1 Co at 2.50 Å, 3 Ir at 2.52 Å, 3 Ga at 2.93 Å and 3 Y at 2.97 Å"}, "lowest_mixture_of_other_formulas": [{"formula": "Y2Ir3Ga5", "space_group": "Ibam", "share_of_atoms": 0.417, "formation_energy_eV_per_atom": -0.843, "structure_is_from": "Alexandria"}, {"formula": "Y2Ir3Ga9", "space_group": "Cmcm", "share_of_atoms": 0.292, "formation_energy_eV_per_atom": -0.739, "structure_is_from": "the Materials Project"}, {"formula": "Ir3Ga5", "space_group": "P-4n2", "share_of_atoms": 0.167, "formation_energy_eV_per_atom": -0.517, "structure_is_from": "the Materials Project"}, {"formula": "Co", "share_of_atoms": 0.125}], "energy_above_that_mixture_meV_per_atom": 101}, "notes_on_the_results": {"notes": ["A non-collinear magnetic order, of which none was calculated, is likely to be lower.", "In its magnetic order, a distortion shifts atoms by up to 0.02 Å, which is averaged out in the structure that is given."]}, "run_times": {"relaxation_and_ground_state": ["The learned potential PET-OMat, first guess at the structure, which DFT may not use (8 atoms): 10 s on 4 vCPUs (AMD EPYC).", "r²SCAN single point, 6 runs (8 atoms): from 10 s (338 k-points, light settings) to 44 s (722 k-points, spin-polarised) on 4 vCPUs (Intel Xeon), summing to 2.7 min.", "r²SCAN single point, 7 runs (spin-polarised): from 11 s (16 atoms, 196 k-points, light settings) to 68 s (32 atoms, 200 k-points) on 16 vCPUs (AMD EPYC), summing to 3.7 min.", "r²SCAN relaxation, 3 runs (spin-polarised, 5 steps): from 10 s (8 atoms, 392 k-points) to 65 s (32 atoms, 72 k-points) on 16 vCPUs (AMD EPYC), summing to 1.9 min.", "r²SCAN single point with band energies (32 atoms, 200 k-points, bands at 150 k-points, spin-polarised): 3.1 min on 16 vCPUs (AMD EPYC).", "r²SCAN single point with density of states (32 atoms, 36 k-points, 288-point k-mesh for the density of states, spin-polarised): 58 s on 16 vCPUs (AMD EPYC).", "r²SCAN+SOC single point with density of states (32 atoms, 36 k-points, 288-point k-mesh for the density of states): 4.8 min on 16 vCPUs (AMD EPYC).", "Together these used 4.0 vCPU-hours."]}}